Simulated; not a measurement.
{"formula": "Ti8Co3Ag", "space_group": "P4/mmm", "property": "magnetic ground state among collinear orders", "method": {"name": "r²SCAN", "program": "dft", "known_error": "On metals of V to Ni other than oxides and halides in our tests, it told rightly whether a magnet has a net moment or is an antiferromagnet in 82 of 96, made strong magnets' net moments 14% too large on average, and gave moments to 13 of 22 that have no magnetic order. Its competing phases and elements may have used any of our builds. Put on one zero, their energies agreed within 0.13 meV per atom in nine of ten, but about one magnetic run in fifty ended in another state."}, "notes": ["The moments are spins alone, and a site's is that within a sphere whose radius is about 0.4 of its atom's shortest bond.", "A label such as Ti1 counts that element's sites, in the structure's order.", "The polarisation is averaged over about 0.1 eV.", "Moments that are too large can reverse the polarisation's sign, as they do in iron.", "r²SCAN puts the magnetic metals Cr, Fe and Co too low in energy beside many of their compounds, so one that has been made can seem unstable, most of all where that element is among its competing phases.", "In our tests r²SCAN made most magnetic metals' net moments too large, a few by over half. A weak moment can be several times too large, and even a large one may not be real."], "caution": "Some of these results are doubtful; see the notes after them.", "structure": {"cell": {"a": 2.986, "c": 20.318}, "sites": [["Ti", "2g", 0, 0, 0.1639], ["Ti", "2g", 0, 0, 0.3112], ["Ti", "2h", 0.5, 0.5, 0.0736], ["Ti", "2h", 0.5, 0.5, 0.4018], ["Co", "1a", 0, 0, 0], ["Co", "2h", 0.5, 0.5, 0.2375], ["Ag", "1b", 0, 0, 0.5]], "relaxed_in": "r²SCAN", "starting_structure": "a guess, made by putting other elements into another crystal's structure, and relaxing or resizing it with learned potentials"}, "values": {"magnetic_order": "ferromagnetic", "kind_of_order_is_decided_in_this_method": false, "net_moment_μB_per_formula_unit": 1.62, "magnetisation_T": 0.1, "site_moments_μB": {"Ti1": -0.18, "Ti2": -0.16, "Ti3": -0.18, "Ti4": -0.05, "Co1": 1.25, "Co2": 1.23}, "spin_polarisation_at_fermi_level_percent": 5, "list_of_orders": [{"order": "parallel spins", "energy_meV_per_magnetic_atom": 0}, {"order": "spins opposed in none of the Co1–Co1 pairs at 2.99 Å, none of the Co1–Co2 pairs at 5.27 Å and all of the Co2–Co2 pairs at 10.67 Å", "energy_meV_per_magnetic_atom": 0.4}, {"order": "spins opposed in none of the Co1–Co1 pairs at 2.99 Å, half of the Co1–Co2 pairs at 5.27 Å and all of the Co2–Co2 pairs at 10.67 Å", "energy_meV_per_magnetic_atom": 7.8}, {"order": "spins opposed in all of the Co1–Co1 pairs at 2.99 Å, half of the Co1–Co2 pairs at 5.27 Å and none of the Co2–Co2 pairs at 10.67 Å", "energy_meV_per_magnetic_atom": 115}]}, "ground_state": {"method": "r²SCAN", "program": "dft", "energy_above_hull_meV_per_atom": 9}, "notes_on_the_results": {"notes": ["By their coarse meshes of k-points, the list's energies can be several meV off.", "The magnetic order is undecided, since the lowest states are too close to rank with confidence. One of them has opposed spins and no net moment, and the values are for another.", "No state is clearly lower than this one, of those found from 11 collinear starts. The list's distances and energies, per Co, are from rougher runs with fewer k-points, on the structure relaxed from parallel spins. With the full k-points, and relaxed only where that promised a gain, the best other state lies 0.2 meV per Co lower. That is so slight that parallel spins are shown by convention. The list leaves out further states, from +12.2 up."]}}